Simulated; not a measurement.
{"formula": "Sr2Ti2O5", "space_group": "Imma", "property": "surface energy and work function", "of": {"face": "(0 1 0)", "terminations": ["TiO, with O at 1.90 Å beneath it as cut", "O, with Sr at 0.17 Å beneath it as cut"]}, "method": {"name": "r²SCAN on a slab", "program": "dft", "known_error": "In our r²SCAN tests on four faces of Fe and Ni, work functions were 0.25 to 1.0 eV too low, and Fe's mean surface energy matched measurement; other magnets' are untested."}, "notes": ["The slab was started in the crystal's magnetic order, and no other was tried at the face.", "The surface stress is rough: in our test on one face of a metal, it went from 0.8 to 1.9 N/m with the mesh and the thickness.", "The moments are sizes, for each element's outermost atoms, however deep those lie. Each is within a sphere whose radius is about 0.4 of its atom's shortest bond, so a change in that bond at the face changes the value by that alone.", "The cut breaks 12.9 Sr–O (2.81 to 2.91 Å) and 6.4 Ti–O (1.92 Å) bonds per nm², for the two new faces together.", "The slab's two sides differ, so its energy and stress are their means, and any pair of numbers is in the order of the terminations.", "The slab's atoms weren't shaken in DFT, so any distortion that orders the orbitals at the face may have been missed. In our tests with a U on six faces whose ions have a choice of orbitals, shaking lowered two surface energies, by 12 and 23%.", "The slab is bare and stoichiometric. A learned potential (PET-OMat) chose its cut and starting positions, from which r²SCAN relaxed it, with its middle held. A reconstruction may have been missed, and no other thickness was tried.", "The remaining notes are on the crystal's structure and ground state.", "Without a U, r²SCAN can turn an insulating oxide or halide with moments into a metal.", "r²SCAN can give a metal moments that are too large, or that the real one lacks, and can choose the wrong order."], "caution": "Some of these results are doubtful; see the notes after them.", "structure": {"cell": {"a": 5.584, "b": 15.636, "c": 5.561}, "sites": [["Sr", "8h", 0, 0.1174, 0.4999], ["Ti", "4a", 0, 0, 0], ["Ti", "4e", 0, 0.25, 0.0188], ["O", "4c", 0.25, 0.25, 0.25], ["O", "8g", 0.25, 0.007, 0.25], ["O", "8h", 0, 0.1286, 0.9667]], "relaxed_in": "r²SCAN", "starting_structure": "a calculated one from the Open Quantum Materials Database", "slab": {"atoms": 36, "thickness_A": 15.6, "surface_cell": {"a": 5.56, "b": 5.58, "gamma": 90.0}}}, "values": {"mean_surface_energy_J_per_m2": 1.1, "work_function_eV": [3.32, 1.0], "mean_tensile_surface_stress_averaged_over_directions_N_per_m": 0.5, "outer_atoms_move_out_from_slab_middle_A": [{"Ti": -0.08, "O": -0.04}, {"O": -0.04}], "moment_within_spheres_of_topmost_atoms_μB": [{"Ti": 0.43}, {"Ti": 0.01}], "their_moment_within_spheres_in_the_crystal_μB": [{"Ti": 0.3}, {"Ti": 0.28}]}, "ground_state": {"method": "r²SCAN", "program": "dft", "energy_above_hull_meV_per_atom": 70, "magnetic_order": "ferromagnetic", "kind_of_order_is_decided_in_this_method": false}, "notes_on_the_results": {"notes": ["Those differ slightly, which adds to the error of any difference between the runs, and can by itself fail a check.", "A work function as low as this is doubtful, and the real one is probably higher.", "In r²SCAN+U (U = 1.4 eV on Ti) the crystal is a metal. Here it's relaxed and cut without the U, which our slabs keep only for closed shells, or for magnets with a clear gap. The slab's d or f electrons may still have settled in other orbitals than the crystal's, which isn't checked directly.", "The remaining notes are on the crystal's structure and ground state.", "Another structure of this formula, one from OQMD in space group P4/mmm, lies 7 meV per atom below the crystal.", "The magnetic order is undecided, since no other order was obtained on this structure.", "A distortion to a lower symmetry shifts atoms by up to 0.08 Å, which is averaged out in the structure that is given."]}, "run_times": {"this_property": ["The learned potential PET-OMat, first guess at the structure, which DFT may not use (18 atoms): 12 s on 4 vCPUs (AMD EPYC).", "The learned potential PET-OMat, screening and relaxations of candidate slabs, 4 runs (at most 96 atoms): from 1.8 min (1 face) to 5.6 min (13 faces) on 16 vCPUs (AMD EPYC), summing to 14 min.", "r²SCAN relaxation in a fixed cell (36 atoms, 49 k-points, spin-polarised, cell with vacuum, 7 steps): 24 min on 16 vCPUs (Intel Xeon).", "r²SCAN single point (36 atoms, 100 k-points, spin-polarised, cell with vacuum): 9.2 min on 16 vCPUs (Intel Xeon).", "r²SCAN single point, 9 runs (spin-polarised): from 8.6 min (36 atoms, 70 k-points, cell with vacuum) to 19 min (72 atoms, 35 k-points, cell with vacuum) on 16 vCPUs (Intel Xeon), summing to 2.1 h.", "r²SCAN relaxation in a fixed cell, 4 runs (spin-polarised, cell with vacuum): from 3.3 min (36 atoms, 35 k-points, 8 steps) to 44 min (72 atoms, 20 k-points, 20 steps) on 16 vCPUs, summing to 83 min.", "Together these used 68 vCPU-hours.", "These runs were for 5 cuts of its faces together."]}}